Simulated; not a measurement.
{"formula": "La6RhZn5", "space_group": "Immm", "property": "Bader charges", "method": {"name": "r²SCAN, with Bader's analysis of the density", "program": "our DFT code", "known_error": "In our tests on over 100 crystals, our DFT code's and VASP's mean charges of an element differed by 0.01 e in the median, and by about 0.3 e at most, in perchlorates, where our DFT code's match a calculation with all the electrons."}, "notes": ["Sites are numbered by element in the order of the structure's list, and are given only where an element's atoms differ by 0.05 e or more.", "A Bader charge is not an oxidation state: in a salt it's usually smaller, and in an alloy it also counts how the atoms share the space.", "Our own script averages the atoms' charges, and gives any maximum of the density on a bond between two like atoms of a non-metal or metalloid to those atoms.", "Electrons between the atoms, as in an electride, count as an atom's unless the density has a maximum there."], "values": {"mean_charges_e": {"La": 1.18, "Rh": -1.81, "Zn": -1.05}, "charges_of_unlike_sites_e": {"Zn1": -1.08, "Zn2": -1.07, "Zn3": -1.02}, "mean_basin_volumes_Å3": {"La": 24.7, "Rh": 29.5, "Zn": 26.4}}, "structure": {"cell": {"a": 5.268, "b": 7.443, "c": 15.785}, "sites": [["La", "4g", 0, 0.2376, 0], ["La", "8l", 0, 0.2609, 0.3417], ["Rh", "2b", 0, 0.5, 0.5], ["Zn", "2c", 0.5, 0.5, 0], ["Zn", "4i", 0, 0, 0.1833], ["Zn", "4j", 0.5, 0, 0.3286]], "relaxed_in": "r²SCAN", "starting_structure": "a calculated one from the Alexandria database"}, "ground_state": {"method": "r²SCAN", "program": "our DFT code", "energy_above_hull_meV_per_atom": 22, "magnetic_order": "none"}, "run_times": {"this_property": ["Our DFT code, r²SCAN single point with Bader charges (12 atoms, 320 k-points): 19 s on 16 vCPUs (AMD EPYC)."]}}